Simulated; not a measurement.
{"formula": "TiMn2P12", "space_group": "C2/c", "property": "vacancy", "of": {"defect": "Ti vacancy", "charge": 0}, "method": {"name": "r²SCAN supercell, relaxed in a fixed cell", "program": "dft", "known_error": "In 25 pure metals the vacancy's energy was 0.3 eV from the measured one on average and up to 1.1 eV off; no alloy or metallic compound was checked, and of magnetic compounds only two oxides, whose O vacancies were 0.3 and 0.9 eV too high."}, "notes": ["The remaining notes are on the crystal's structure and ground state.", "r²SCAN can give a metal moments that are too large, or that the real one lacks, and can choose the wrong order."], "caution": "The crystal's structure or ground state is in some doubt; see the notes after the results.", "structure": {"cell": {"a": 16.037, "b": 5.792, "c": 10.645, "beta": 115.22}, "sites": [["Ti", "4e", 0, 0.1972, 0.25], ["Mn", "8f", 0.1829, 0.3103, 0.0462], ["P", "8f", 0.0326, 0.4495, 0.9281], ["P", "8f", 0.0627, 0.148, 0.667], ["P", "8f", 0.1173, 0.0509, 0.508], ["P", "8f", 0.1572, 0.3254, 0.2438], ["P", "8f", 0.1782, 0.3266, 0.8364], ["P", "8f", 0.2261, 0.3202, 0.5744]], "relaxed_in": "r²SCAN", "starting_structure": "a calculated one from the Materials Project"}, "values": {"formation_energy_with_its_atom_put_in_its_element_eV": null, "element_as": null, "change_of_net_moment_muB": null}, "ground_state": {"method": "r²SCAN", "program": "dft", "energy_above_hull_meV_per_atom": 5, "magnetic_order": "ferromagnetic"}, "notes_on_the_results": {"notes": ["Its energy isn't settled. It changes the moments of atoms over 5.1 Å away by up to 0.7 μB, so the supercell has left the crystal's magnetic state. In a supercell of 60 atoms that repeats every 8.5 Å, the calculation gave 5.29 eV for the vacancy on Ti, against ω-Ti (space group P6/mmm, lower in r²SCAN than its usual form). The cell's net moment changed by +1.59 μB. A lone vacancy's energy in this crystal may be very different, so nothing here counts as a value. A learned potential (PET-OMat) gave DFT its first guess.", "The remaining notes are on the crystal's structure and ground state.", "In its magnetic order, a distortion shifts atoms by up to 0.03 Å, which is averaged out in the structure that is given.", "The ground state's bands, in r²SCAN, touch or overlap only slightly, and that functional can close a real gap."]}, "run_times": {"this_property": ["The learned potential PET-OMat, relaxations of a supercell with a vacancy (59 atoms, 2 defect positions): 40 s on 16 vCPUs (AMD EPYC).", "r²SCAN relaxation in a fixed cell, 3 runs (24 k-points, spin-polarised): from 2.7 min (60 atoms, 10 steps) to 7.8 min (59 atoms, 8 steps) on 16 vCPUs, summing to 15 min.", "r²SCAN single point, 6 runs (spin-polarised): from 58 s (60 atoms, 24 k-points) to 22 min (59 atoms, 175 k-points) on 16 vCPUs (Intel Xeon), summing to 60 min.", "Together these used 20 vCPU-hours.", "Its runs, timed or not, include those on the perfect crystal, but not any shared ones behind its element's energy."]}}